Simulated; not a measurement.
{"step": "Ti(CH3)Cl3* + Si* → Ti(CH3)Cl2* + SiCl*", "face": "C54-TiSi₂(131)", "about": "Part of a network of reactions for the thermal atomic layer deposition of TiSi2 on itself. The slab was cut from the crystal at rev-vdW-DF2's lattice (a = 4.805, b = 8.267, c = 8.541 Å), and is 7.5 Å thick, with its lowest 50% of atoms held and Si and Ti outermost. In rev-vdW-DF2 its surface energy is 10% above that of the lowest face that was tried, (111), at chemical potentials midway between those of the film's equilibria with its two neighbouring solids. In rev-vdW-DF2's tests of this slab with Cl, CO and an adatom, a finer k-mesh than the energies' moved an energy of adsorption by up to 0.01 eV (0.8%), a wider cell (where the site was the same) by 0.008 eV (0.5%), and more held layers by 0.01 eV (0.7%), where the percentages are of those energies' mean size. By rev-vdW-DF2's static energies this ending would take up more Si even at the film's Si-poor limit, so a lone fragment here binds to a face that would probably be partly covered. The film is taken to be this form of the crystal, though it may grow in another, or be amorphous.", "method": "Plane-wave PAW DFT in our DFT code. rev-vdW-DF2 made the structures and vibrations, from starts that learned potentials proposed, and r²SCAN+rVV10, optB88-vdW and RPBE are single points on those structures. optB88-vdW is close kin to rev-vdW-DF2, so their agreement shows little, and RPBE has no dispersion, so it binds large fragments too weakly. A star marks what is adsorbed. Each fragment is alone in its cell on a clean face, where a film that grows is crowded and rough. Energies are electronic, with no zero-point energy unless they say so. The slab is Ti24Si48, with its lowest 36 atoms held, in a cell of 1.11 nm² by 25 Å, with a dipole correction. Its k-mesh is 2×2 shifted for structures and 3×3 shifted for energies, which are extrapolated from a Gaussian smearing of 0.2 eV. Each energy had a search for lower electronic states. rev-vdW-DF2's also tested for a magnet, and the other methods have spin only where it found one. Wavenumbers are with the slab held still, so by the reduced mass the stretch of a bond to one of its atoms is too low, by up to about half where that atom is much the lighter. Reactants and products are each at their lowest found, and apart, from runs that aren't among those timed here. For a metal complex that any cycle doses, a whole silane, H2, O2, O3 and N2O, that is only among the forms in which it lands from the gas. Atoms count as bonded within 1.22 times the sum of their covalent radii plus 0.1 Å, and hollows of different stacking aren't told apart.", "search": "The learned potential PET-MAD began 18 scans and 40 guesses with the bonds half made, and refined the lowest, which it also tried at 24 other places. Another learned potential climbed from 32 copies of the lowest tops. DFT tried 4 of the lowest paths, and a lower one may exist. Moves between sites and conformers are taken to be faster than the step. One calculator jumped between all these structures, which is the likely cause of any warning on its trajectory's energy.", "known_errors": ["Against 15 barriers of small molecules on Ru, Rh, Ir and NiAl, derived from measurements (three are those of functionals that match molecular beams, one of them RPBE), the mean absolute error was 0.41 eV (46% of the mean size) in rev-vdW-DF2, 0.50 (55%) in r²SCAN+rVV10, 0.35 (39%) in optB88-vdW and 0.16 (18%) in RPBE. On average rev-vdW-DF2 put the 7 from the gas 0.56 eV (77%) too low, the 5 splittings on the surface 0.29 eV (31%) too low and the 3 recombinations 0.28 eV (22%) too high. In rev-vdW-DF2, 29 differences between them of over 0.2 eV (0.87 on average) were 58% off, and 86% had the right sign. So rev-vdW-DF2 missed our pass mark (0.2 eV and 25%, with differences under 50% off and 85% right in sign). RPBE met it. Trends between faces are barely tested. No measured case had a halogen, a precursor or a large ligand, or was on Mo or a silicide.", "In all 26 whole reactions that were checked against tabulated enthalpies (of metal halides, carbonyls and RuO₄), all four methods put the way from the gaseous precursor to the film too far uphill, by a mean 1.6 to 1.9 eV a molecule (47% to 57% of the mean size). Their spread doesn't show this error, and how it's shared among the steps is unknown.", "A random 162 steps were searched again on PET-MAD alone, about three times as hard and from another seed. In rev-vdW-DF2 its top was over 0.1 eV lower (about 14% of a typical barrier) in 24, and that much higher in 11. Only 10 of the lower ones were converged saddles that lead to the products, and those were at most 0.5 eV lower.", "As a test of the program alone, VASP made r²SCAN+rVV10 single points on the same structures for 1099 steps of smaller fragments without spin. Its barriers differed from our DFT code's by a mean 0.004 eV (0.6% of their mean size), and by at most 0.03."], "outcome": "The top is a saddle that was converged on DFT's forces, with a negative curvature along its mode. DFT relaxations from its two sides gave the structures before and after it. Those could stop at 0.05 eV/Å, so either may be a shelf and no true minimum.", "top_above_the_reactants_eV": {"rev-vdW-DF2": 0.99, "r²SCAN+rVV10": 0.99, "optB88-vdW": 0.93, "RPBE": 0.81, "range": "0.18 eV, 19% of their mean size (0.06 eV without RPBE)"}, "reaction_energy_eV": {"rev-vdW-DF2": 0.14, "r²SCAN+rVV10": -0.04, "optB88-vdW": 0.11, "RPBE": -0.28, "range": "0.42 eV, 295% of their mean size (0.18 eV without RPBE)", "signs": "differ"}, "rates": {"about": "By transition-state theory, at kT/h over the highest in free energy of the top and the two sides, with no tunnelling, diffusion or count of equivalent paths. Where two fragments meet, a constant is per site, and is to be multiplied by both coverages. The adsorbate's atoms vibrate harmonically on a rigid slab, with imaginary modes and those under 50 cm⁻¹ raised to that, which understates the entropy of what is loosely bound.", "°C": [200, 300, 400], "forward": {"rev-vdW-DF2_zero_point_change_to_the_top_eV": -0.03, "rev-vdW-DF2_prefactor_over_the_top_at_300_°C_per_s": "2.2e+13", "log10_rate_constant_per_s": {"rev-vdW-DF2": [3.1, 4.9, 6.2], "r²SCAN+rVV10": [3.0, 4.9, 6.2], "optB88-vdW": [3.7, 5.5, 6.7], "RPBE": [5.0, 6.5, 7.6], "range": [2.0, 1.6, 1.4], "range_without_RPBE": [0.7, 0.6, 0.5]}}, "backward": {"rev-vdW-DF2_zero_point_change_to_the_top_eV": 0.0, "rev-vdW-DF2_prefactor_over_the_top_at_300_°C_per_s": "1.5e+12", "log10_rate_constant_per_s": {"rev-vdW-DF2": [3.2, 4.7, 5.9], "r²SCAN+rVV10": [1.2, 3.1, 4.5], "optB88-vdW": [3.5, 5.0, 6.1], "RPBE": [0.6, 2.6, 4.0], "range": [2.9, 2.4, 2.1], "range_without_RPBE": [2.3, 1.9, 1.6]}}}, "in_rev-vdW-DF2": {"apart": {"Ti(CH3)Cl3*": "Ti to 3 Si and 2 Ti; C to 1 Ti; Cl to 1 Ti; Cl to 2 Ti", "Si*": "Si to 3 Si and 2 Ti", "Ti(CH3)Cl2*": "Ti to 3 Si and 2 Ti; Cl to 1 Ti (×2)", "SiCl*": "Si to 3 Si and 2 Ti"}, "along_the_path": {"before": {"eV_against_the_top_on_the_structures_mesh": -0.33, "parting_Ti1–Cl7_Å": 2.42, "forming_Cl7–Si9_Å": 3.18, "bonded": "Ti to 3 Si and 2 Ti; Cl to 1 Ti (×2); Si to 3 Si and 2 Ti"}, "top": {"eV_against_the_top_on_the_structures_mesh": 0.0, "parting_Ti1–Cl7_Å": 3.22, "forming_Cl7–Si9_Å": 2.44, "bonded": "Ti to 3 Si and 2 Ti; Cl to 1 Ti (×2); Si to 3 Si and 2 Ti"}, "after": {"eV_against_the_top_on_the_structures_mesh": -0.01, "parting_Ti1–Cl7_Å": 3.54, "forming_Cl7–Si9_Å": 2.31, "bonded": "Ti to 3 Si and 2 Ti; Cl to 1 Ti (×2); Si to 3 Si and 2 Ti"}}, "at_the_top": {"bonds_to_the_slab_Å": {"Ti1–Si(s)": [2.69, 2.8, 2.98], "Ti1–Ti(s)": [3.12, 3.28], "Cl6–Ti(s)": [2.37], "Cl7–Ti(s)": [2.41], "Si9–Si(s)": [2.4, 2.43, 2.58], "Si9–Ti(s)": [2.7, 2.98]}, "own_bonds_Å": {"Ti1–C2": 2.12, "C2–H3": 1.1, "C2–H4": 1.1, "C2–H5": 1.11, "Ti1–Cl6": 2.42, "Ti1–Cl8": 2.24, "Cl7–Si9": 2.44}, "bader_charge_e": -0.48, "bader_charges_e": {"Ti1": 1.6, "C2": -0.43, "H3": 0.0, "H4": 0.01, "H5": 0.0, "Cl6": -0.62, "Cl7": -0.63, "Cl8": -0.58, "Si9": 0.15}, "work_function_eV": {"clean": 4.38, "with_it": 5.16}, "d_band_centre_of_the_bonded_atoms_when_clean_eV": 0.95, "largest_move_of_a_slab_atom_Å": 0.21, "wavenumbers_cm-1": "62i 57 62 70 88 109 121 128 169 172 192 218 235 249 271 282 287 393 433 522 569 1107 1351 1371 2875 2990 3034", "structure_Å": "Ti1 0.00 0.00 1.89; C2 1.06 -1.56 2.86; H3 2.15 -1.53 2.69; H4 0.71 -2.59 2.78; H5 0.87 -1.21 3.90; Cl6 1.99 1.29 2.37; Cl7 -1.88 -2.58 2.34; Cl8 -1.59 0.92 3.17; Si9 -3.92 -3.26 1.19; Si(s) 0.81 -1.02 -0.46; Si(s) -1.88 0.15 -0.41; Si(s) -0.27 2.01 -0.04; Ti(s) -1.36 -2.31 0.01; Ti(s) 2.31 0.99 0.04; Si(s) -2.78 -4.32 -0.68; Si(s) -5.70 -3.14 -0.68; Si(s) -4.02 -1.19 -0.04; Ti(s) -4.96 -5.46 0.02"}}, "run_times": ["a search for a fragment's poses with the learned potential PET-MAD (80 atoms): 1,080 s on 16 vCPUs (AMD EPYC).", "a search for a step's saddles with the learned potential PET-MAD (81 atoms): 685 s on 16 vCPUs (AMD EPYC).", "rev-vdW-DF2 search for a saddle and its ends in our DFT code, with the learned potential PET-MAD choosing the steps, 2 runs (81 atoms): 561 to 1,720 s each on 16 vCPUs (Intel Xeon).", "rev-vdW-DF2 relaxation of a slab in our DFT code (72 atoms): 31 s on 16 vCPUs (AMD EPYC).", "rev-vdW-DF2 single point on a slab in our DFT code, with a search for lower electronic states, 3 runs (72 to 81 atoms): 14 to 344 s each on 16 vCPUs (AMD EPYC).", "r²SCAN+rVV10 single point on a slab in our DFT code, with a search for lower electronic states, 2 runs (72 to 81 atoms): 104 to 244 s each on 16 vCPUs (AMD EPYC, Intel Xeon).", "optB88-vdW single point on a slab in our DFT code, with a search for lower electronic states, 2 runs (72 to 81 atoms): 31 to 53 s each on 16 vCPUs (AMD EPYC, Intel Xeon).", "RPBE single point on a slab in our DFT code, with a search for lower electronic states, 2 runs (72 to 81 atoms): 30 to 40 s each on 16 vCPUs (AMD EPYC, Intel Xeon).", "searches for saddles and their ends with a learned potential, and not DFT (81 atoms): 26 s on one shared H100.", "rev-vdW-DF2 force constants of an adsorbate by finite differences in our DFT code, 2 runs (81 atoms): 486 to 518 s each on 16 vCPUs (Intel Xeon)."]}